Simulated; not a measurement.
{"formula": "CaNbRh2", "space_group": "P4/mmm", "property": "Bader charges", "method": {"name": "r²SCAN, with Bader's analysis of the density", "program": "our DFT code", "known_error": "In our tests on over 100 crystals, our DFT code's and VASP's mean charges of an element differed by 0.01 e in the median, and by about 0.3 e at most, in perchlorates, where our DFT code's match a calculation with all the electrons."}, "notes": ["A Bader charge is not an oxidation state: in a salt it's usually smaller, and in an alloy it also counts how the atoms share the space.", "Our own script averages the atoms' charges, and gives any maximum of the density on a bond between two like atoms of a non-metal or metalloid to those atoms.", "Electrons between the atoms, as in an electride, count as an atom's unless the density has a maximum there."], "structure": {"cell": {"a": 3.173, "c": 7.303}, "sites": [["Ca", "1a", 0, 0, 0], ["Nb", "1b", 0, 0, 0.5], ["Rh", "2h", 0.5, 0.5, 0.3016]], "relaxed_in": "r²SCAN", "starting_structure": "a calculated one from the Alexandria database"}, "values": {"mean_charges_e": {"Ca": 1.29, "Nb": 1.37, "Rh": -1.33}, "mean_basin_volumes_Å3": {"Ca": 13.6, "Nb": 12.9, "Rh": 23.5}}, "ground_state": {"method": "r²SCAN", "program": "our DFT code", "energy_above_hull_meV_per_atom": 0, "magnetic_order": "none"}, "run_times": {"this_property": ["Our DFT code, r²SCAN single point with Bader charges (4 atoms, 2,890 k-points): 16 s on 4 vCPUs (AMD EPYC)."]}}